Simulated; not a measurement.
{"property": "adsorption energy", "adsorbate": "HfCl4", "adsorbate_name": "hafnium tetrachloride", "adsorbate_formula": "Cl4Hf", "surface": "a free monolayer of MoS₂", "series": ["Adsorption of compounds of Hf on a free monolayer of MoS₂, changing the ligands", "Adsorption of the compounds MCl4 on a free monolayer of MoS₂, changing the central atom M", "Adsorption of HfCl4 on layered materials, changing the material"], "definition": "The energy of the slab with one adsorbate, less those of the relaxed clean slab and the free adsorbate, so that a negative one means binding. It has no zero-point, thermal or spin–orbit term.", "method": "Plane-wave PAW DFT, with a dipole correction and Gaussian smearing of 0.01 eV, extrapolated to none. r²SCAN+rVV10 relaxed the slabs at a cutoff of 570 eV with a shifted 2×2 mesh. rev-vdW-DF2, RPBE-D3, HSE06-D3 and ωB97M-V are self-consistent single points on those structures, at 510 eV (570 for ωB97M-V). D3 is the dftd3 library's, with zero damping for RPBE and Becke–Johnson damping for HSE06. The free adsorbate is in a box, at Γ. The DFT code's cutoffs are the middle of a smooth edge, and its single points have its search for lower electronic states. The slab's runs have no spin, and that with the adsorbate was tested for a magnetic state.", "slab": "The sheet has the bulk crystal's lattice, and one atom is held so that it can't drift. Its cell has 32 S and 16 Mo, and one adsorbate on one side, which is 0.72 per nm².", "search": "The learned potential PET-MAD with D3 and another learned potential proposed poses from 208 starts and 72 further moves. DFT took a few steps in 10 trials, and went on to relax 4. The search was for the whole molecule, and didn't look for its reactions, whose products may lie much lower. Starts were put in contact, so a barrier may lie between the gas and a structure here.", "known_errors": "Against 9 measured energies of hydrocarbons, N₂ and CO on graphite or graphene, r²SCAN+rVV10 passed our check. It missed them by 0.01 eV on average (3% of their mean), and changes between like cases by 0.02 eV (7%). The other methods' errors in the energies were 6% in rev-vdW-DF2 and 6% in RPBE-D3. None of those adsorbates had Cl or Hf, so this case counts as unchecked. In 76 adsorptions of molecules on silicon and, less often, its oxide and nitride, mostly weak ones, the mean differences from our values corrected to CCSD(T) were 8% (0.05 eV) for r²SCAN+rVV10, 10% for rev-vdW-DF2, 12% for ωB97M-V, 15% for RPBE-D3 and 17% for HSE06-D3. In 70 random cases, two searches that were at least as thorough as this one differed by over 0.05 eV in five (by up to 1.2 eV, or about 50%), and in a sixth only one of them found a minimum with the molecule whole. So a lower structure is missed in a few per cent or more. In 25 cases, 1.3 to 2 times the area moved the energy by 0.02 eV on average (1%), and 0.19 at most. In 27 cases on nine crystalline faces, a slab half as thick again moved it by 0.01 eV on average (1%) and 0.08 at most, but on rutile TiO₂(110) the thickness moved it by up to 0.3 eV (12%).", "adsorption_energy_eV": {"r²SCAN+rVV10": -0.44, "rev-vdW-DF2": -0.42, "RPBE-D3": -0.49, "HSE06-D3": -0.76, "ωB97M-V": -0.54}, "agreement": "The 5 functionals agree on the sign. They span 0.34 eV, or 77% of r²SCAN+rVV10's value.", "in_r²SCAN+rVV10": {"geometry": {"about": "A bond here is a distance within 0.4 Å of the sum of two covalent radii, or 0.3 Å with H.", "binding": "No atom of it is within bonding distance of the surface, and it has no ordinary hydrogen bond.", "pair_that_comes_nearest_to_a_bond_ang": {"adsorbate Hf to surface S": 3.9}, "height_of_its_lowest_Cl_over_the_outermost_S_ang": 3.22, "its_most_changed_bonds_free_and_adsorbed_ang": {"Hf–Cl": [[2.3, 2.304], [2.3, 2.304], [2.3, 2.304], [2.3, 2.297]]}, "largest_move_in_the_slab_but_for_H_ang": {"Mo": 0.02}, "shortest_distance_to_its_periodic_images_ang": 8.89}, "parts_of_the_energy_eV": {"straining_the_slab": 0.0, "straining_the_adsorbate": 0.01, "joining_the_two_in_those_shapes": -0.45}, "rVV10's_term_within_the_whole_eV": -0.34, "bader_charges_e": {"net_on_the_adsorbate's_atoms": -0.01}, "dipole_of_the_free_adsorbate_debye": 0.01, "shift_of_the_vacuum_level_on_adsorption_eV": 0.04, "vibrations": {"about": "Harmonic and unscaled. The slab is fixed. Modes against the surface are rough, and those under 100 cm⁻¹ aren't listed.", "free_per_cm": [398, 396, 396, 383, 103, 103, 103, 103, 103], "adsorbed_per_cm": [396, 390, 390, 381, 113, 113, 104, 102, 102], "change_of_zero_point_energy_on_adsorption_eV": 0.01}, "structure": {"about": "In Å, from the slab's nearest atom, with z along the outward normal.", "cell_ang": [[12.693, 0.0, 0.0], [-6.346, 10.992, 0.0], [0.0, 0.0, 24.0]], "adsorbate": ["Hf -3.18 0.00 3.92", "Cl -3.18 -2.19 3.22", "Cl -5.08 1.10 3.22", "Cl -3.18 0.00 6.21", "Cl -1.27 1.10 3.22"], "nearest_atoms_of_the_slab": ["S 0.00 0.00 0.00", "S -1.59 -2.75 0.00", "S -4.76 2.76 0.00", "S -1.59 2.76 0.00", "S -4.77 -2.75 0.00", "S -6.36 0.00 0.00", "S -3.18 0.00 0.01", "S 1.58 2.75 0.00", "S -3.18 -5.49 0.00", "S -7.94 2.75 0.00"]}}, "orbital_levels_from_the_vacuum_eV": {"about": "A thin slab's edges differ from a thick crystal's, and may be those of either face. An empty level within 1.2 eV of the vacuum is left out.", "r²SCAN+rVV10": {"clean_slab_over_the_whole_zone": {"highest_filled": -6.16, "lowest_empty": -4.4}, "free_adsorbate": {"highest_filled": -8.66, "lowest_empty": -2.77}, "clean_slab_on_the_mesh": {"highest_filled": -6.19, "lowest_empty": -4.34}, "with_the_adsorbate_on_the_mesh": {"highest_filled": -6.21, "lowest_empty": -4.38, "shares_of_those_on_the_adsorbate": [0.01, 0.0]}}, "HSE06": {"clean_slab_over_the_whole_zone": {"highest_filled": -6.38, "lowest_empty": -4.23}, "free_adsorbate": {"highest_filled": -9.29, "lowest_empty": -2.47}, "clean_slab_on_the_mesh": {"highest_filled": -6.44, "lowest_empty": -4.16}, "with_the_adsorbate_on_the_mesh": {"highest_filled": -6.5, "lowest_empty": -4.22, "shares_of_those_on_the_adsorbate": [0.0, 0.0]}}}, "runs_below": "They are those on the slab with its adsorbate, and any that ran out of memory. The references' had like inputs, and are left out with their warnings. The first steps were stopped after six on purpose, which the DFT code can call a failure.", "run_times": ["relaxations with a learned potential, and not DFT, 2 runs (53 atoms): 1 to 9 s each on one shared H100.", "anneals by molecular dynamics, and relaxations with a learned potential, and not DFT (53 atoms): 21 s on one shared H100.", "search for poses with the learned potential PET-MAD-S 1.6.0 and D3 (53 atoms): 278 s on 16 vCPUs (AMD EPYC).", "r²SCAN+rVV10 first steps from several poses in the DFT code, 3 runs (53 atoms): 160 to 339 s each on 8 vCPUs (AMD EPYC).", "r²SCAN+rVV10 relaxation, 2 runs (53 atoms): 39 to 40 s each on 8 vCPUs (AMD EPYC).", "r²SCAN+rVV10 forces at displaced structures, for vibrations, in the DFT code (53 atoms): 830 s on 8 vCPUs (AMD EPYC).", "r²SCAN+rVV10 single point, 2 runs (53 atoms): 368 to 555 s each on 8 vCPUs (AMD EPYC).", "rev-vdW-DF2 and RPBE single points (53 atoms): 40 s on 8 vCPUs (AMD EPYC).", "HSE06 single point (53 atoms): 22 s on one H200.", "ωB97M-V single point (53 atoms): 51 s on one H200."]}